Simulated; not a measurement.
{"formula": "Cu2CdGeS4", "space_group": "Pmn2_1", "property": "point defect", "of": {"defect": "Cu vacancy"}, "method": {"name": "HSE06 supercell at one k-point, with the atoms held where r²SCAN left them after a search in PBEsol, and corrected for its size", "program": "VASP 6.6.1, with our DFT code for the band gap and the permittivities, and pydefect 0.10.1 for the correction", "known_error": "This sort of defect wasn't checked systematically, but donors' levels deeper than 0.1 eV were 0.3 eV from measured ones on average, and anion vacancies' 0.5 eV."}, "notes": ["Charges from +1 to −1 were calculated, in a supercell of 64 atoms whose images lie 11.9 Å apart. There, at one mean-value k-point, away from Γ, VASP relaxed six defect structures with PBEsol, and then, with r²SCAN, the best at each charge that the defect held. A relaxation stops, often at its first step in the second functional, once it is predicted to gain under 4 meV more in the first or 8 meV in the second, and that gain is counted. One that runs out of steps may have up to 50 meV left. The size correction (after Kumagai and Oba) uses a static permittivity of 9.8 to 10.7 by axis.", "A shallow level's depth isn't the hybrid's own, since the model takes its mass and permittivity from the study in r²SCAN.", "The remaining notes are on the crystal's structure and ground state.", "r²SCAN puts Cu's and Ag's filled d levels too high, so such a compound's gap is typically 0.6 to 1.1 eV too narrow, and can close."], "caution": "Some of these results are doubtful; see the notes after them.", "structure": {"cell": {"a": 7.698, "b": 6.536, "c": 6.293}, "sites": [["Cu", "4b", 0.2494, 0.172, 0], ["Cd", "2a", 0, 0.3423, 0.498], ["Ge", "2a", 0, 0.6776, 0.9958], ["S", "2a", 0, 0.3451, 0.9027], ["S", "2a", 0, 0.7047, 0.3523], ["S", "4b", 0.2304, 0.8449, 0.863]], "relaxed_in": "r²SCAN", "starting_structure": "a measured one from the Crystallography Open Database"}, "values": {"host_band_gap_eV": 1.67, "stable_charges": [0, -1], "transition_levels": [{"charges": "0/-1", "above_valence_band_eV": 0.09, "below_conduction_band_eV": 1.59, "kind": "shallow acceptor"}]}, "ground_state": {"method": "r²SCAN", "program": "our DFT code", "energy_above_hull_meV_per_atom": 0, "magnetic_order": "none"}, "notes_on_the_results": {"notes": ["VASP then ran HSE06 on two of the defect's structures and on the perfect cell, with the atoms held. Those are the states that were stable in r²SCAN or might become so, and the hybrid hasn't tested any other charge. The valence-band top is the perfect cell's highest level, moved by r²SCAN's step from its k-point to the true top, and the gap of 1.7 eV is HSE06's by our DFT code.", "As the Fermi level rises through the gap, the defect's charge goes from 0 to −1. (0/−1) is shallow: no deeper state of its hole was found, and a hydrogen-like model with a calculated band mass of 0.68 free-electron masses binds it by roughly 0.087 eV. No positive state was found to be stable in the gap.", "Counting from the valence-band top, the study from r²SCAN's energies, in the same gap, has (0/−1) shallow, about 0.087 eV from the valence-band top by a hydrogen-like model.", "At a charge of −1, its 4 nearest S (at first 2.30 Å away) move about 0.05 Å inwards.", "In HSE06 some of the charge is in a band at a charge of 0, so that state is left out.", "These further numbers aren't settled. A state at a charge of 0 isn't counted, since some of the charge is in a band. If it is counted, then by HSE06's own states, at 0 and −1, (0/−1) lies 0.11 eV above the valence-band top. The energy of so spread a hole depends on the cell. At its one k-point, the perfect crystal's highest filled level lies 0.13 eV below the valence-band top, and the hole gains up to 0.10 eV by exchange with itself."]}, "run_times": {"this_property": ["Our DFT code, r²SCAN single point (16 atoms, 36 k-points): 9 s on 4 vCPUs (AMD EPYC).", "Our DFT code, HSE06 single point (16 atoms, 54 k-points): 75 s on 16 vCPUs (AMD EPYC).", "Our DFT code, r²SCAN single point with band energies (16 atoms, 64 k-points, bands at 4 k-points): 14 s on 4 vCPUs (AMD EPYC).", "Our DFT code, r²SCAN DFPT Γ-point phonons, permittivity and Born charges with their ground state (16 atoms, 72 k-points, 504-point k-mesh for the density and further k-points of its own for the field's response): 3.0 min on 16 vCPUs (AMD EPYC).", "pydefect, finite-size charge corrections, 6 runs: 2 to 3 s each on 4 vCPUs, summing to 16 s.", "Its runs, timed or not, include those on the perfect crystal, and the semilocal search for the defect's structures."]}}